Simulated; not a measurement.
{"formula": "CaCoSi3", "space_group": "I4mm", "property": "electric field gradients and quadrupole couplings", "method": {"name": "r²SCAN", "program": "dft", "known_error": "In our tests on 74 crystals, 83 quadrupole couplings of various elements lay typically 10% from the measured ones, and within 25% four times in five, though small ones can be far off."}, "notes": ["The gradients are for atoms at rest. Vzz is the tensor's principal value of largest size. A coupling is the size of eQVzz/h, for the isotope's tabulated quadrupole moment Q (Stone, IAEA, INDC(NDS)-0833, 2021). A site's number counts its element's sites in the structure's order.", "The remaining notes are on the crystal's structure and ground state.", "r²SCAN puts the magnetic metals Cr, Fe and Co too low in energy beside many of their compounds, so one that has been made can seem unstable, most of all where that element is among its competing phases."], "caution": "Some of these results are doubtful; see the notes after them.", "values": {"sites": {"Ca": {"Vzz_1e21_V_per_m2": 1.31, "asymmetry": 0.0, "isotope": "43Ca", "quadrupole_coupling_size_MHz": 1.3, "highest_NQR_line_MHz": 0.278}, "Co": {"Vzz_1e21_V_per_m2": -1.22, "asymmetry": 0.0, "Vzz_axis": "along c (towards a neighbouring Si)", "isotope": "59Co", "quadrupole_coupling_size_MHz": 12.4, "highest_NQR_line_MHz": 2.65}, "Si1": {"Vzz_1e21_V_per_m2": -3.55, "asymmetry": 0.0}, "Si2": {"Vzz_1e21_V_per_m2": 6.13, "asymmetry": 0.16}}}, "structure": {"cell": {"a": 4.021, "c": 9.707}, "sites": [["Ca", "2a", 0, 0, 0], ["Co", "2a", 0, 0, 0.3498], ["Si", "2a", 0, 0, 0.5797], ["Si", "4b", 0, 0.5, 0.2474]], "relaxed_in": "r²SCAN", "starting_structure": "a calculated one from the Open Quantum Materials Database"}, "ground_state": {"method": "r²SCAN", "program": "dft", "energy_above_hull_meV_per_atom": 66, "magnetic_order": "none"}, "notes_on_the_results": {"notes": ["By Löwdin's projections, Co's d orbitals hold 8.10 electrons, and dxy + dx²−y² − (dxz + dyz)/2 − dz² is −0.02, with z along the axis of Vzz. These counts move charge from anions to cations, so they compare only between sites with like neighbours, and to about 0.03 electron. A positive imbalance makes Vzz more positive, but uneven p orbitals, which aren't counted, often outweigh it.", "At Ca, Si1 and Si2, a coarser mesh of k-points may change the gradient by up to a quarter, or by 0.04 × 10²¹ V/m² where it is small."]}, "run_times": {"this_property": ["r²SCAN single point with electric field gradients, 2 runs (5 atoms): 12 s (3,087 k-points) and 17 s (4,800 k-points) on 4 vCPUs (AMD EPYC).", "r²SCAN single point (5 atoms, 1,125 k-points): 7 s on 4 vCPUs (AMD EPYC).", "Together these used 2.4 vCPU-minutes."]}}